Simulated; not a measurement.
{"formula": "Sr2FeAsO6", "space_group": "Fm-3m", "property": "lattice thermal conductivity", "of": {"temperature_K": 300}, "method": {"name": "the phonons' Boltzmann equation with three-phonon, four-phonon and isotope scattering but none by spins, and wave-like tunnelling between branches, on forces from r²SCAN+U", "program": "The DFT code, phono3py 4.13 and FourPhonon 1.3, with our own scripts for the force constants", "known_error": "In our test of r²SCAN near 300 K on 44 crystals that are bonded in three dimensions, it lay typically 13% above single crystals' measured values and 50% above polycrystals', and one in ten was off by a factor of 2. None of those was a metal or a magnet, or held hydrogen."}, "notes": ["The crystal is taken as perfectly ordered, and any mixing of its elements on one kind of site, as in a solid solution, would usually lower the conductivity, and greatly if their masses differ widely.", "The conductivity is a mean over directions, for the perfect lattice as it is at 0 K, whether or not that survives to this temperature.", "The force constants were fitted to the forces in 26 randomly displaced supercells, with Born charges found by perturbation theory with PBEsol+U, on the crystal as relaxed in that, with a U of 3.5 eV on Fe.", "The strongest bonds set the cubic forces' share, which says little of a loosely held atom.", "The carriers' medians are weighted by the heat that each mode carries, and that of the free path needn't be the product of the other two. These medians follow whichever modes still carry the heat, so more scattering can raise them.", "Branches are counted from the lowest at each wavevector.", "The phonons' mesh has 729 wavevectors, and a listed mode's share of the heat is that of all its equivalent wavevectors together. The modes nearest Γ also stand for the longer waves that the mesh misses, so their shares, and those of the lowest frequencies, depend on the mesh. The four-phonon rates are sampled at random, so the lifetime and share of a mode that is scattered mostly that way can be far off.", "Tunnelling between branches is in the conductivity, and is left out of the shares of the heat and of the medians.", "The heat capacity and the diffusivity too are the vibrations' alone.", "Wavevectors q are in the reciprocal axes of the conventional cell.", "The remaining notes are on the crystal's structure and ground state.", "In our tests on oxides, the gap in r²SCAN with a U missed measured ones by 0.5 eV on average, and was about as often too wide as too narrow.", "r²SCAN+U can choose the wrong magnetic order, or give one to a crystal that really has none."], "values": {"conductivity_W_per_m_K": 6.5, "isotopically_pure_conductivity_W_per_m_K": 6.6, "conductivity_in_100_nm_grains_W_per_m_K": 5.6, "frequency_below_which_heat_is_carried_in_100_nm_grains_cm-1": {"50%": 127, "90%": 288}, "percent_of_heat_by_the_lowest_three_branches_in_100_nm_grains": 38, "lattice_thermal_diffusivity_mm2_per_s": 2.3, "isochoric_heat_capacity_MJ_per_m3_K": 2.89, "heat_carriers": {"median_free_path_nm": 7.3, "median_speed_km_per_s": 3.7, "median_lifetime_ps": 2.7, "percent_of_heat_capacity_that_carries_half_the_heat": 3.8}, "frequency_below_which_heat_is_carried_cm-1": {"50%": 110, "90%": 260}, "percent_of_heat_by_frequency_cm-1": {"0 to 50": 10, "50 to 100": 30, "100 to 150": 22, "150 to 200": 19, "200 to 250": 8, "250 to 300": 3, "300 to 350": 2, "350 to 400": 1, "over 400": 5}, "percent_of_heat_by_branch": {"1": 17, "2": 17, "3": 9, "4": 12, "5": 3, "6": 3, "7 to 30": 39}, "modes_that_carry_the_most_heat": [{"branch": 3, "at": "q = (1/9, 1/9, 1/9)", "equivalent_wavevectors": 8, "frequency_cm-1": 64, "speed_km_per_s": 7.3, "lifetime_ps": 8.9, "percent_of_heat": 5.7}, {"branch": 4, "at": "q = (1/3, 1/9, 1/9)", "equivalent_wavevectors": 24, "frequency_cm-1": 110, "speed_km_per_s": 5.6, "lifetime_ps": 6.6, "percent_of_heat": 5.1}, {"branch": 1, "at": "q = (1/9, 1/9, 1/9)", "equivalent_wavevectors": 8, "frequency_cm-1": 34, "speed_km_per_s": 3.9, "lifetime_ps": 15, "percent_of_heat": 2.8}, {"branch": 2, "at": "q = (1/9, 1/9, 1/9)", "equivalent_wavevectors": 8, "frequency_cm-1": 34, "speed_km_per_s": 3.9, "lifetime_ps": 15, "percent_of_heat": 2.8}, {"branch": 4, "at": "q = (2/9, 0, 0)", "equivalent_wavevectors": 6, "frequency_cm-1": 67, "speed_km_per_s": 6.6, "lifetime_ps": 6.3, "percent_of_heat": 2.3}, {"branch": 2, "at": "q = (1/3, 1/9, 1/9)", "equivalent_wavevectors": 24, "frequency_cm-1": 67, "speed_km_per_s": 3.7, "lifetime_ps": 6.4, "percent_of_heat": 2.3}, {"branch": 1, "at": "q = (2/9, 0, 0)", "equivalent_wavevectors": 6, "frequency_cm-1": 43, "speed_km_per_s": 4.3, "lifetime_ps": 14, "percent_of_heat": 2.3}, {"branch": 2, "at": "q = (2/9, 0, 0)", "equivalent_wavevectors": 6, "frequency_cm-1": 43, "speed_km_per_s": 4.3, "lifetime_ps": 14, "percent_of_heat": 2.3}], "heat_capacity_weighted_anharmonic_linewidth_percent_of_frequency": 2.6, "cubic_forces_at_classical_thermal_displacements_percent_of_harmonic": 15, "four_phonon_percent_of_heat_carrying_phonons_scattering": 19, "tunnelling_percent_of_conductivity": 8}, "structure": {"cell": {"a": 7.697}, "sites": [["Sr", "8c", 0.25, 0.25, 0.25], ["Fe", "4a", 0, 0, 0], ["As", "4b", 0.5, 0.5, 0.5], ["O", "24e", 0.2608, 0, 0]], "relaxed_in": "r²SCAN+U (U = 2.5 eV on Fe)", "starting_structure": "a calculated one from the Alexandria database"}, "ground_state": {"method": "r²SCAN+U", "program": "dft", "energy_above_hull_meV_per_atom": 72, "magnetic_order": "antiferromagnetic"}, "notes_on_the_results": {"notes": ["The forces are those of the antiferromagnetic state that was calculated, at 0 K. Its spins then have less symmetry than the crystal, so the fit averages the force constants over their domains, and misses the harmonic forces by 1.2%. Heat that the spins carry is left out, and so is their scattering of phonons. That scattering would lower the lattice's part, above all where the spins are disordered. In our test at 300 K, MnF₂, MnO and MnTe, and NiO and Fe₂O₃ with a U, came out at 0.7 to 1.4 times their measured conductivities, but Cr₂O₃ at 3.4 times.", "The conductivity would be 28% higher without four-phonon scattering, and 4% lower in the relaxation-time approximation.", "Our own correction for the longest sound waves, which phono3py's mesh samples poorly, gives 9% of the conductivity.", "The grains' walls are taken to scatter every phonon. The conductivity in grains includes 0.52 W/(m K) of tunnelling, which was calculated again with the walls' scattering added to the modes' widths.", "Tunnelling isn't calculated again for the mean values without four-phonon scattering and with one isotope of each element, but is held at 0.52 W/(m K).", "By the fitted force constants, the lowest optical mode at Γ is 54 cm⁻¹, with 100% of its kinetic energy on O; and the lowest mode of the waves that double the cell, at X, is 103 cm⁻¹, moving the atoms mostly across the wavevector, with 100% of its kinetic energy on O. A mode can be low because its atoms are heavy, so these shares needn't show which atom is held most loosely.", "A separate calculation of its harmonic spectrum, by frozen waves, found no imaginary mode at its own wavevectors.", "The remaining notes are on the crystal's structure and ground state.", "The crystal's relaxation began in space group I4/m with 10 atoms in the primitive cell, and ended within 0.03 Å of the higher symmetry of space group Fm-3m."]}, "run_times": {"this_property": ["Drawing of randomly displaced supercells: 1 s on 4 vCPUs (Intel Xeon).", "r²SCAN+U single point, 30 runs (spin-polarised): from 14 s (60 atoms, 2×2×2 k-mesh) to 47 s (100 atoms, 2×2×2 k-mesh) on 16 vCPUs (AMD EPYC), summing to 13 min.", "PBEsol+U single point (20 atoms, 36 k-points, spin-polarised): 9 s on 4 vCPUs (AMD EPYC).", "PBEsol+U relaxation (20 atoms, 36 k-points, spin-polarised, 5 steps): 14 s on 4 vCPUs (AMD EPYC).", "PBEsol+U relaxation (20 atoms, 200 k-points, spin-polarised, 2 steps): 10 s on 16 vCPUs (AMD EPYC).", "PBEsol+U single point with band energies, 2 runs (20 atoms, 200 k-points, spin-polarised): 10 s (bands at 9 k-points) and 15 s (bands at 46 k-points) on 16 vCPUs (AMD EPYC).", "PBEsol+U DFPT permittivity and Born charges with their ground state (20 atoms, 64 k-points, further k-points of its own for the field's response, spin-polarised): 29 s on 16 vCPUs (AMD EPYC).", "phono3py and FourPhonon, phonon Boltzmann transport with three-phonon scattering and randomly sampled four-phonon processes, after a fit of force constants to given forces (10 atoms, 729 three-phonon q-points): 90 s on 16 vCPUs (AMD EPYC).", "Together these used 4.1 vCPU-hours."]}}